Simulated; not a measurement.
{"material": "amorphous SiO₂/largely crystalline HfO₂ with an oxide layer of 75% Be and 25% Ge", "family": "dipole layers between amorphous silica and largely crystalline hafnia", "design": {"dopant": "Be", "codopant": "Ge", "share": 25}, "added_cations_1e14_per_cm2": {"Be": 5.44, "Ge": 1.81}, "method": "Learned potentials made this structure. NEP89 quenched the two films, and PET-MAD relaxed them, and then, with every mass set to 25 u, melted the middle of the stack at 5000 K, held it at 3200 K for 4.5 ps, cooled it to 1400 K in 9 ps and then to 100 K, and relaxed it. r²SCAN at 500 eV (PAW, Γ point, dipole correction) then relaxed it for up to 12 steps, towards 0.12 eV/Å. Atoms tagged 0 stayed where the potentials put them, and those tagged 2 moved as one body. The undoped stacks' and crystalline oxides' values were calculated beforehand in the DFT code, with the same PAW files. A threshold shift is the vacuum step of a blank, which is the same stack with a layer of HfO₂, less this stack's.", "check_against_measurements": "This method missed its check: for six elements, differences between mean shifts were 0.32 V off, where 0.25 was allowed and predicting no change gives 0.44. That supports a large change's direction, and not its size. The other quantities are unchecked. No measured shift was compared for Be. No measured shift was compared for Ge.", "limits": "There is no silicon channel, gate metal or fixed charge, and the layer was put at the interface by hand. The potentials have no explicit long-range electrostatics. PET-MAD's energies favour large dipoles more than r²SCAN's do, so it probably exaggerates differences between layers. The slab's free faces can set its gap. The melt's height is fixed by an assumed volume for each oxide, which the added thickness mostly repeats.", "note": "This is one small glass. Its step scatters from glass to glass by 0.6 to 1.2 V, depending on the layer, so only the mean of many is a prediction. A state's shares are as the DFT code divides it among the atoms, and another division would give other shares.", "zero_of_the_shifts": "The blank only adds HfO₂ to HfO₂, which should shift nothing, yet its vacuum step lies 0.26 ± 0.05 V from that of the stack with no layer, for an unknown cause. So the zero of these shifts is unsure by about that much, and those from the blank were mostly more negative than the measured ones.", "threshold_shift_of_all_cells_V": {"mean": 0.095, "standard_error": 0.079, "cells": 124, "mean_from_the_stack_with_no_layer": 0.355}, "r2SCAN": {"vacuum_step_hafnia_less_silica_eV": -2.067, "slab_gap_eV": 3.756, "highest_filled_state_shares": {"O": 0.96, "Si": 0.03, "Hf": 0.0, "Ge": 0.0, "Be": 0.01}, "lowest_empty_state_shares": {"O": 0.42, "Si": 0.01, "Hf": 0.55, "Ge": 0.0, "Be": 0.01}, "threshold_shift_V": 1.069, "largest_force_left_eV_per_angstrom": 0.057, "dopants": {"Be": {"effective_coordination_number": 3.01, "oxygen_bond_angstrom": 1.569, "share_of_its_oxygens_on_Si": 0.47, "share_of_its_oxygens_on_Hf": 0.71}, "Ge": {"effective_coordination_number": 3.97, "oxygen_bond_angstrom": 1.755, "share_of_its_oxygens_on_Si": 0.5, "share_of_its_oxygens_on_Hf": 0.38}}, "Si_O_Si_bridges": 41, "oxygens_on_one_Si": 14, "O_O_bonds": 0}, "structure_from_the_learned_potentials": {"cell_angstrom": [10.5, 10.5, 28.0], "elements": "O O Si Si Si Si O Si O O O Si O O O O O O O O Si Si Si Si O O O O O O O Si O O O O O O Si O Si O O O Si Si Si Si O O Si Si Si O O O Si O O O O O O Si Si Si O O O O O O Hf O O O Hf O Hf O O Hf Hf O Hf O O O O Hf O Hf Hf O O O O O O O O O O O O O O O O Hf O O Hf Hf O Hf O O O O Hf Hf Hf O Hf Hf Hf Hf O O O O O O Hf O O O O Hf Hf O O Hf O Ge Be Be O O O O O O Be Be Be Ge Be O O O", "tags": "010000111110011101010010010000100010011011011011111011111011000100110000112111222221222122211122112221212111111212222112121212211211222112112121111111111111111111", "positions_angstrom": [[1.488, 1.186, 6.916], [3.666, 1.708, 9.699], [5.208, 3.607, 6.26], [2.001, 6.512, 8.481], [0.108, 1.765, 7.61], [2.524, 10.424, 6.69], [8.242, 5.386, 11.662], [1.038, 2.068, 15.917], [4.305, 2.805, 11.967], [7.006, 8.962, 10.743], [1.26, 8.086, 16.74], [10.142, 4.735, 7.91], [2.964, 9.984, 8.209], [8.837, 0.241, 10.337], [4.552, 9.665, 10.279], [10.458, 9.876, 13.893], [0.076, 7.246, 5.116], [0.281, 0.978, 11.768], [6.92, 10.474, 6.128], [10.489, 1.805, 14.785], [5.449, 0.636, 6.462], [6.545, 5.991, 6.402], [5.875, 8.161, 13.991], [3.738, 6.014, 6.125], [5.057, 3.62, 7.876], [6.823, 4.032, 9.883], [7.717, 6.801, 5.646], [5.443, 2.107, 5.783], [2.614, 6.814, 5.292], [1.752, 9.341, 5.758], [2.456, 6.759, 9.98], [5.653, 4.68, 8.94], [9.348, 0.839, 7.101], [1.266, 7.563, 7.485], [9.379, 8.075, 10.358], [9.539, 5.99, 7.09], [3.376, 6.123, 7.71], [5.332, 9.023, 12.721], [8.307, 4.263, 10.516], [9.103, 8.836, 6.231], [5.755, 9.751, 11.371], [0.166, 1.745, 9.227], [10.342, 3.314, 7.13], [2.544, 1.981, 15.321], [5.411, 1.906, 12.711], [9.23, 7.217, 6.046], [3.636, 3.174, 10.524], [10.341, 7.54, 11.595], [4.4, 4.55, 9.971], [9.203, 4.587, 9.2], [9.797, 1.512, 10.591], [4.172, 0.146, 9.087], [2.096, 5.59, 11.112], [6.624, 2.82, 13.287], [0.547, 6.094, 11.391], [6.185, 2.999, 16.015], [0.885, 10.209, 12.573], [7.96, 9.428, 8.326], [2.191, 3.959, 10.784], [8.948, 2.815, 11.029], [6.523, 4.466, 5.834], [3.907, 4.44, 5.697], [3.986, 0.092, 5.943], [8.344, 9.278, 9.903], [1.427, 7.761, 5.868], [8.323, 10.082, 6.899], [4.391, 7.36, 14.256], [3.084, 5.893, 12.314], [5.176, 6.732, 5.935], [1.083, 5.178, 8.521], [6.45, 5.825, 8.052], [5.37, 0.556, 8.082], [7.542, 1.503, 18.723], [8.065, 0.872, 14.696], [7.488, 4.217, 21.061], [9.291, 0.516, 19.265], [5.754, 9.519, 17.65], [9.399, 5.627, 19.048], [7.489, 7.998, 22.44], [0.494, 6.752, 20.859], [3.989, 4.223, 21.071], [5.739, 5.334, 21.345], [3.987, 8.001, 22.446], [2.396, 0.144, 12.948], [5.739, 0.09, 21.353], [0.489, 4.222, 21.071], [9.238, 1.452, 22.833], [5.631, 5.554, 19.156], [2.238, 1.457, 22.84], [3.988, 2.753, 22.464], [5.739, 1.454, 22.831], [2.326, 9.799, 17.613], [3.994, 6.987, 18.811], [7.307, 0.274, 17.119], [2.239, 9.15, 22.877], [2.239, 3.902, 22.884], [2.193, 8.19, 19.046], [3.977, 8.495, 17.346], [9.235, 3.898, 22.882], [0.492, 9.476, 21.061], [3.981, 1.504, 20.877], [5.681, 8.078, 19.134], [2.237, 6.707, 22.824], [3.676, 3.571, 17.65], [7.487, 1.5, 20.875], [9.04, 9.118, 15.828], [10.027, 6.275, 16.248], [2.881, 9.666, 15.45], [9.383, 8.174, 18.53], [5.528, 4.313, 17.344], [6.22, 9.194, 15.238], [3.977, 6.752, 20.86], [10.367, 7.835, 14.952], [0.491, 8.0, 22.445], [5.741, 9.145, 22.872], [2.239, 0.095, 21.358], [7.489, 9.472, 21.054], [0.711, 3.361, 16.903], [4.11, 6.046, 16.908], [3.987, 9.477, 21.061], [3.946, 1.897, 18.822], [0.489, 2.752, 22.465], [7.462, 6.758, 18.741], [9.24, 6.702, 22.812], [0.348, 1.86, 18.799], [9.239, 5.333, 21.344], [2.238, 5.34, 21.349], [3.13, 7.492, 15.787], [9.046, 2.868, 18.274], [5.742, 3.899, 22.883], [8.643, 3.715, 15.265], [2.184, 0.416, 19.268], [5.737, 6.705, 22.811], [0.49, 1.504, 20.878], [7.489, 2.75, 22.461], [5.879, 2.813, 18.712], [2.047, 2.896, 19.228], [9.238, 9.143, 22.87], [1.805, 7.217, 14.282], [0.501, 7.06, 18.665], [9.24, 0.089, 21.354], [4.769, 1.114, 13.998], [7.487, 6.746, 20.857], [9.282, 4.51, 16.919], [9.527, 7.332, 13.044], [3.182, 0.583, 14.449], [9.631, 0.618, 14.492], [3.075, 6.925, 13.318], [7.406, 5.271, 17.319], [7.25, 8.109, 17.321], [6.992, 7.109, 13.594], [5.829, 0.295, 19.262], [0.905, 8.778, 11.784], [4.047, 0.479, 17.435], [7.605, 10.092, 15.59], [2.416, 4.125, 18.382], [8.674, 8.686, 17.255], [7.403, 2.564, 14.826], [8.078, 6.462, 12.731], [6.036, 0.812, 11.677], [2.186, 5.564, 18.995], [0.921, 0.83, 17.079]]}, "structure_after_r2SCAN": {"cell_angstrom": [10.5, 10.5, 28.0], "elements": "O O Si Si Si Si O Si O O O Si O O O O O O O O Si Si Si Si O O O O O O O Si O O O O O O Si O Si O O O Si Si Si Si O O Si Si Si O O O Si O O O O O O Si Si Si O O O O O O Hf O O O Hf O Hf O O Hf Hf O Hf O O O O Hf O Hf Hf O O O O O O O O O O O O O O O O Hf O O Hf Hf O Hf O O O O Hf Hf Hf O Hf Hf Hf Hf O O O O O O Hf O O O O Hf Hf O O Hf O Ge Be Be O O O O O O Be Be Be Ge Be O O O", "tags": "010000111110011101010010010000100010011011011011111011111011000100110000112111222221222122211122112221212111111212222112121212211211222112112121111111111111111111", "positions_angstrom": [[1.488, 1.186, 6.916], [3.668, 1.696, 9.69], [5.208, 3.607, 6.26], [2.001, 6.512, 8.481], [0.108, 1.765, 7.61], [2.524, 10.424, 6.69], [8.214, 5.339, 11.658], [0.919, 2.022, 15.852], [4.263, 2.782, 11.957], [6.993, 8.938, 10.738], [1.128, 8.103, 16.603], [10.142, 4.735, 7.91], [2.964, 9.984, 8.209], [8.817, 0.208, 10.348], [4.537, 9.643, 10.264], [10.413, 9.813, 13.91], [0.076, 7.246, 5.116], [0.228, 0.935, 11.789], [6.92, 10.474, 6.128], [10.377, 1.778, 14.708], [5.449, 0.636, 6.462], [6.545, 5.991, 6.402], [5.798, 8.084, 13.943], [3.738, 6.014, 6.125], [5.057, 3.62, 7.876], [6.823, 4.001, 9.856], [7.717, 6.801, 5.646], [5.443, 2.107, 5.783], [2.614, 6.814, 5.292], [1.752, 9.341, 5.758], [2.437, 6.747, 9.988], [5.653, 4.68, 8.94], [9.348, 0.839, 7.101], [1.266, 7.563, 7.485], [9.338, 8.028, 10.338], [9.539, 5.99, 7.09], [3.376, 6.123, 7.71], [5.298, 8.969, 12.684], [8.3, 4.232, 10.499], [9.103, 8.836, 6.231], [5.734, 9.719, 11.352], [0.16, 1.712, 9.23], [10.342, 3.314, 7.13], [2.431, 1.926, 15.27], [5.36, 1.87, 12.688], [9.23, 7.217, 6.046], [3.625, 3.163, 10.5], [10.281, 7.48, 11.575], [4.403, 4.545, 9.979], [9.206, 4.59, 9.203], [9.778, 1.479, 10.583], [4.172, 0.146, 9.087], [2.05, 5.542, 11.073], [6.574, 2.778, 13.274], [0.501, 6.049, 11.355], [6.114, 2.854, 16.029], [0.83, 10.151, 12.565], [7.96, 9.428, 8.326], [2.164, 3.919, 10.726], [8.935, 2.785, 11.011], [6.523, 4.466, 5.834], [3.907, 4.44, 5.697], [3.986, 0.092, 5.943], [8.327, 9.253, 9.894], [1.427, 7.761, 5.868], [8.323, 10.082, 6.899], [4.306, 7.3, 14.188], [3.024, 5.804, 12.295], [5.176, 6.732, 5.935], [1.083, 5.178, 8.521], [6.45, 5.825, 8.052], [5.37, 0.556, 8.082], [7.38, 1.407, 18.66], [7.984, 0.782, 14.674], [7.302, 4.101, 20.997], [9.116, 0.42, 19.2], [5.602, 9.414, 17.609], [9.186, 5.517, 19.008], [7.303, 7.882, 22.376], [0.307, 6.635, 20.795], [3.802, 4.107, 21.007], [5.553, 5.218, 21.281], [3.801, 7.885, 22.382], [2.349, 0.076, 12.912], [5.553, -0.026, 21.289], [0.302, 4.106, 21.007], [9.052, 1.336, 22.769], [5.457, 5.438, 19.095], [2.051, 1.341, 22.776], [3.802, 2.637, 22.4], [5.553, 1.338, 22.767], [2.168, 9.73, 17.538], [3.786, 6.883, 18.744], [7.17, 0.167, 17.07], [2.053, 9.033, 22.813], [2.052, 3.786, 22.82], [1.997, 8.058, 18.933], [3.814, 8.423, 17.321], [9.049, 3.781, 22.818], [0.305, 9.36, 20.997], [3.795, 1.388, 20.814], [5.502, 7.963, 19.078], [2.051, 6.591, 22.76], [3.52, 3.488, 17.596], [7.301, 1.383, 20.811], [8.902, 9.004, 15.797], [10.018, 6.203, 16.423], [2.843, 9.62, 15.393], [9.256, 8.109, 18.499], [5.377, 4.208, 17.292], [6.111, 9.105, 15.201], [3.79, 6.636, 20.796], [10.287, 7.801, 14.949], [0.304, 7.883, 22.381], [5.554, 9.029, 22.808], [2.052, -0.021, 21.294], [7.302, 9.356, 20.99], [0.587, 3.292, 16.865], [3.975, 5.983, 16.835], [3.801, 9.36, 20.997], [3.789, 1.826, 18.776], [0.302, 2.636, 22.401], [7.262, 6.648, 18.688], [9.054, 6.586, 22.748], [0.198, 1.738, 18.743], [9.052, 5.217, 21.28], [2.052, 5.223, 21.285], [3.05, 7.463, 15.706], [8.891, 2.768, 18.228], [5.556, 3.783, 22.819], [8.54, 3.646, 15.26], [1.963, 0.297, 19.208], [5.551, 6.589, 22.747], [0.304, 1.388, 20.814], [7.302, 2.634, 22.397], [5.714, 2.724, 18.675], [1.882, 2.787, 19.175], [9.051, 9.026, 22.806], [1.711, 7.145, 14.228], [0.309, 6.931, 18.506], [9.054, -0.027, 21.29], [4.705, 1.08, 13.97], [7.301, 6.63, 20.793], [9.137, 4.426, 16.935], [9.463, 7.274, 13.026], [3.117, 0.549, 14.405], [9.546, 0.568, 14.443], [2.978, 6.835, 13.289], [7.238, 5.195, 17.246], [7.114, 8.027, 17.298], [6.922, 7.023, 13.584], [5.676, 0.193, 19.203], [0.837, 8.723, 11.784], [3.886, 0.41, 17.408], [7.485, 10.0, 15.555], [2.222, 4.008, 18.292], [8.531, 8.615, 17.24], [7.324, 2.478, 14.814], [8.029, 6.407, 12.718], [6.012, 0.777, 11.675], [2.021, 5.438, 18.926], [0.779, 0.763, 16.986]]}, "run_times": ["melt and quench of 2 cells with the learned potential PET-MAD, 64 runs (162 atoms): 2,275 to 5,627 s each on 4 vCPUs (AMD EPYC, Intel Xeon).", "r²SCAN relaxation, 128 runs (162 atoms): 109 to 960 s each on 16 vCPUs (AMD EPYC, Intel Xeon).", "HSE06 single point, 4 runs (162 atoms): 334 to 816 s each on 16 vCPUs (AMD EPYC, Intel Xeon)."]}